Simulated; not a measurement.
{"series": "added Cl, on bare Cu(100)", "what_changes": "the coverage", "about": "These values are gathered from the members' own records, and the series may have further members that aren't given here. A pair of members is compared in the methods that have both. The methods disagree on it if two put it in opposite orders, each by more than any stated margin, and it's otherwise too close to tell if one is within that margin. Signs are counted likewise. A percentage is null where the mean size is within the margin. Agreement between methods doesn't show that they're right.", "quantities": [{"quantity": "the mean energy of 1/2 Cl₂(g) → Cl(surface), in eV", "methods_and_checks": ["r²SCAN+rVV10, on the lowest structures that a search on learned potentials and DFT's relaxations found. A mean or a change counts from the starting surface. RPBE and rev-vdW-DF2 are single points on the r²SCAN+rVV10 structures and lattice, and of those only rev-vdW-DF2 has dispersion. The cell keeps the untreated lattice, so a modified layer can be strained. Energies have no zero-point, thermal or spin–orbit terms, and none is a barrier. Against measurements, r²SCAN+rVV10 overbound atoms on metals by a mean 12% of their bonds (28% for halogens), where RPBE erred by 5%, and its shifts of levels were off by 38%. Both missed our marks."], "members": [{"member": "1.0 per nm², or 1/16 for each (1×1) cell of the unreconstructed face", "note": "The added atoms lie on the surface, and break none of its back bonds.", "r²SCAN+rVV10": -2.48, "RPBE": -1.63, "rev-vdW-DF2": -2.07}, {"member": "3.9 per nm², or 1/4 for each (1×1) cell of the unreconstructed face", "note": "The added atoms lie on the surface, and break none of its back bonds.", "r²SCAN+rVV10": -2.5, "RPBE": -1.66, "rev-vdW-DF2": -2.1}, {"member": "7.9 per nm², or 1/2 for each (1×1) cell of the unreconstructed face", "note": "The added atoms lie on the surface, and break none of its back bonds.", "r²SCAN+rVV10": -2.42, "RPBE": -1.54, "rev-vdW-DF2": -2.04}, {"member": "11.8 per nm², or 3/4 for each (1×1) cell of the unreconstructed face", "note": "Back bonds broken in the cell: 20. Added atoms that lie beneath a neighbour: 2. Atoms other than H, N, O, S and halogens that lie over 1.2 Å from the starting places that they best match: 3 Cu (up to 4.9 Å; 3 lifted by over 1.5 Å, and at most 4.7). New bonds among the surface's own atoms: 1 Cu–Cu.", "r²SCAN+rVV10": -1.86, "RPBE": -1.22, "rev-vdW-DF2": -1.59}, {"member": "15.8 per nm², or 1 for each (1×1) cell of the unreconstructed face", "note": "Back bonds broken in the cell: 43. Added atoms that lie beneath a neighbour: 4. Atoms other than H, N, O, S and halogens that lie over 1.2 Å from the starting places that they best match: 7 Cu (up to 7.0 Å; 7 lifted by over 1.5 Å, and at most 4.8). New bonds among the surface's own atoms: 4 Cu–Cu.", "r²SCAN+rVV10": -1.65, "RPBE": -1.07, "rev-vdW-DF2": -1.4}], "agreement": {"margin": 0.03, "all methods": {"on_each_member's_sign": {"agree": 5, "disagree": 0}, "on_each_pair's_order": {"agree": 8, "disagree": 0, "too_close_to_tell": 2}}, "RPBE against r²SCAN+rVV10": {"on_each_member's_sign": {"agree": 5, "disagree": 0}, "on_each_pair's_order": {"agree": 9, "disagree": 0, "too_close_to_tell": 1}, "mean_difference": 0.758, "mean_absolute_difference_as_percent_of_the_mean_size": 34.7, "mean_absolute_difference_in_changes_between_members_as_percent_of_their_mean_size": 34.9}, "rev-vdW-DF2 against r²SCAN+rVV10": {"on_each_member's_sign": {"agree": 5, "disagree": 0}, "on_each_pair's_order": {"agree": 8, "disagree": 0, "too_close_to_tell": 2}, "mean_difference": 0.342, "mean_absolute_difference_as_percent_of_the_mean_size": 15.7, "mean_absolute_difference_in_changes_between_members_as_percent_of_their_mean_size": 19.4}}}, {"quantity": "the change of the work function, in eV", "methods_and_checks": [{"for": ["1.0 per nm², or 1/16 for each (1×1) cell of the unreconstructed face", "3.9 per nm², or 1/4 for each (1×1) cell of the unreconstructed face", "7.9 per nm², or 1/2 for each (1×1) cell of the unreconstructed face"], "about": "r²SCAN+rVV10, on the lowest structures that a search on learned potentials and DFT's relaxations found. A mean or a change counts from the starting surface. RPBE and rev-vdW-DF2 are single points on the r²SCAN+rVV10 structures and lattice, and of those only rev-vdW-DF2 has dispersion. The cell keeps the untreated lattice, so a modified layer can be strained. Energies have no zero-point, thermal or spin–orbit terms, and none is a barrier. Against measurements, r²SCAN+rVV10 overbound atoms on metals by a mean 12% of their bonds (28% for halogens), where RPBE erred by 5%, and its shifts of levels were off by 38%. Both missed our marks."}, {"for": ["11.8 per nm², or 3/4 for each (1×1) cell of the unreconstructed face", "15.8 per nm², or 1 for each (1×1) cell of the unreconstructed face"], "about": "r²SCAN+rVV10, on the lowest structures that a search on learned potentials and DFT's relaxations found. A mean or a change counts from the starting surface. RPBE and rev-vdW-DF2 are single points on the r²SCAN+rVV10 structures and lattice, and of those only rev-vdW-DF2 has dispersion. The cell keeps the untreated lattice, so a modified layer can be strained. Energies have no zero-point, thermal or spin–orbit terms, and none is a barrier. Against measurements, r²SCAN+rVV10 overbound atoms on metals by a mean 12% of their bonds (28% for halogens), where RPBE erred by 5%, and its shifts of levels were off by 38%. Both missed our marks. A rebuilt layer's shift of levels depends on the structure that its search ended in, which all the methods share. In 76 such layers a second search moved it by a mean 22% (0.24 eV) in r²SCAN+rVV10, and by up to 2 eV, with a change of sign. It moved 78 plain overlayers' shifts by a mean 4%, and seven of those by 0.05 to 0.5 eV."}], "members": [{"member": "1.0 per nm², or 1/16 for each (1×1) cell of the unreconstructed face", "r²SCAN+rVV10": 0.09, "RPBE": 0.1, "rev-vdW-DF2": 0.09}, {"member": "3.9 per nm², or 1/4 for each (1×1) cell of the unreconstructed face", "r²SCAN+rVV10": 0.34, "RPBE": 0.37, "rev-vdW-DF2": 0.32}, {"member": "7.9 per nm², or 1/2 for each (1×1) cell of the unreconstructed face", "r²SCAN+rVV10": 0.76, "RPBE": 0.76, "rev-vdW-DF2": 0.69}, {"member": "11.8 per nm², or 3/4 for each (1×1) cell of the unreconstructed face", "r²SCAN+rVV10": 1.28, "RPBE": 1.27, "rev-vdW-DF2": 1.18}, {"member": "15.8 per nm², or 1 for each (1×1) cell of the unreconstructed face", "r²SCAN+rVV10": 1.1, "RPBE": 1.15, "rev-vdW-DF2": 1.09}], "agreement": {"margin": 0.03, "all methods": {"on_each_member's_sign": {"agree": 5, "disagree": 0}, "on_each_pair's_order": {"agree": 10, "disagree": 0}}, "RPBE against r²SCAN+rVV10": {"on_each_member's_sign": {"agree": 5, "disagree": 0}, "on_each_pair's_order": {"agree": 10, "disagree": 0}, "mean_difference": 0.016, "mean_absolute_difference_as_percent_of_the_mean_size": 2.8, "mean_absolute_difference_in_changes_between_members_as_percent_of_their_mean_size": 4.8}, "rev-vdW-DF2 against r²SCAN+rVV10": {"on_each_member's_sign": {"agree": 5, "disagree": 0}, "on_each_pair's_order": {"agree": 10, "disagree": 0}, "mean_difference": -0.04, "mean_absolute_difference_as_percent_of_the_mean_size": 5.6, "mean_absolute_difference_in_changes_between_members_as_percent_of_their_mean_size": 8.3}}}, {"quantity": "the energy to take off Cu(g), in eV", "methods_and_checks": ["r²SCAN+rVV10. Each value is one local removal from the lowest structure that a search found, with ligands from within 5 Å. What stays behind was only relaxed, so a value is an upper bound, and can jump by several eV between members with the atom that was within reach and how well its hole heals. All the methods share those structures, so their agreement doesn't make such a jump a trend in etching. None has been checked against a measurement. RPBE and rev-vdW-DF2 are single points on the r²SCAN+rVV10 structures and lattice, and of those only rev-vdW-DF2 has dispersion. The cell keeps the untreated lattice, so a modified layer can be strained. Energies have no zero-point, thermal or spin–orbit terms, and none is a barrier."], "members": [{"member": "1.0 per nm², or 1/16 for each (1×1) cell of the unreconstructed face", "note": "Bonds cut: 8 Cu–Cu and 1 Cu–Cl.", "r²SCAN+rVV10": 4.54, "RPBE": 3.23, "rev-vdW-DF2": 3.91}, {"member": "3.9 per nm², or 1/4 for each (1×1) cell of the unreconstructed face", "note": "Bonds cut: 8 Cu–Cu and 1 Cu–Cl.", "r²SCAN+rVV10": 4.52, "RPBE": 3.15, "rev-vdW-DF2": 3.88}, {"member": "7.9 per nm², or 1/2 for each (1×1) cell of the unreconstructed face", "note": "Bonds cut: 8 Cu–Cu and 2 Cu–Cl.", "r²SCAN+rVV10": 4.44, "RPBE": 3.07, "rev-vdW-DF2": 3.81}, {"member": "11.8 per nm², or 3/4 for each (1×1) cell of the unreconstructed face", "note": "Bonds cut: 2 Cu–Cu and 2 Cu–Cl.", "r²SCAN+rVV10": 4.83, "RPBE": 4.2, "rev-vdW-DF2": 4.4}, {"member": "15.8 per nm², or 1 for each (1×1) cell of the unreconstructed face", "note": "Bonds cut: 2 Cu–Cu and 3 Cu–Cl.", "r²SCAN+rVV10": 3.92, "RPBE": 3.15, "rev-vdW-DF2": 3.53}], "agreement": {"margin": 0.03, "all methods": {"on_each_member's_sign": {"agree": 5, "disagree": 0}, "on_each_pair's_order": {"agree": 7, "disagree": 1, "too_close_to_tell": 2}}, "RPBE against r²SCAN+rVV10": {"on_each_member's_sign": {"agree": 5, "disagree": 0}, "on_each_pair's_order": {"agree": 7, "disagree": 1, "too_close_to_tell": 2}, "mean_difference": -1.09, "mean_absolute_difference_as_percent_of_the_mean_size": 24.5, "mean_absolute_difference_in_changes_between_members_as_percent_of_their_mean_size": 108.3}, "rev-vdW-DF2 against r²SCAN+rVV10": {"on_each_member's_sign": {"agree": 5, "disagree": 0}, "on_each_pair's_order": {"agree": 9, "disagree": 0, "too_close_to_tell": 1}, "mean_difference": -0.544, "mean_absolute_difference_as_percent_of_the_mean_size": 12.2, "mean_absolute_difference_in_changes_between_members_as_percent_of_their_mean_size": 36.5}}}, {"quantity": "the energy to take off CuCl(g), in eV", "methods_and_checks": ["r²SCAN+rVV10. Each value is one local removal from the lowest structure that a search found, with ligands from within 5 Å. What stays behind was only relaxed, so a value is an upper bound, and can jump by several eV between members with the atom that was within reach and how well its hole heals. All the methods share those structures, so their agreement doesn't make such a jump a trend in etching. None has been checked against a measurement. RPBE and rev-vdW-DF2 are single points on the r²SCAN+rVV10 structures and lattice, and of those only rev-vdW-DF2 has dispersion. The cell keeps the untreated lattice, so a modified layer can be strained. Energies have no zero-point, thermal or spin–orbit terms, and none is a barrier."], "members": [{"member": "1.0 per nm², or 1/16 for each (1×1) cell of the unreconstructed face", "note": "Bonds cut: 8 Cu–Cu and 3 Cu–Cl. It had 1 of its 1 ligand already.", "r²SCAN+rVV10": 4.59, "RPBE": 2.84, "rev-vdW-DF2": 3.83}, {"member": "3.9 per nm², or 1/4 for each (1×1) cell of the unreconstructed face", "note": "Bonds cut: 8 Cu–Cu and 3 Cu–Cl. It had 1 of its 1 ligand already.", "r²SCAN+rVV10": 4.59, "RPBE": 2.79, "rev-vdW-DF2": 3.85}, {"member": "7.9 per nm², or 1/2 for each (1×1) cell of the unreconstructed face", "note": "Bonds cut: 8 Cu–Cu and 4 Cu–Cl. It had 1 of its 1 ligand already.", "r²SCAN+rVV10": 4.17, "RPBE": 2.12, "rev-vdW-DF2": 3.42}, {"member": "11.8 per nm², or 3/4 for each (1×1) cell of the unreconstructed face", "note": "Bonds cut: 2 Cu–Cu and 2 Cu–Cl. It had 1 of its 1 ligand already.", "r²SCAN+rVV10": 3.02, "RPBE": 2.19, "rev-vdW-DF2": 2.63}, {"member": "15.8 per nm², or 1 for each (1×1) cell of the unreconstructed face", "note": "Bonds cut: 2 Cu–Cu and 3 Cu–Cl. It had 1 of its 1 ligand already.", "r²SCAN+rVV10": 2.71, "RPBE": 1.69, "rev-vdW-DF2": 2.2}], "agreement": {"margin": 0.03, "all methods": {"on_each_member's_sign": {"agree": 5, "disagree": 0}, "on_each_pair's_order": {"agree": 8, "disagree": 1, "too_close_to_tell": 1}}, "RPBE against r²SCAN+rVV10": {"on_each_member's_sign": {"agree": 5, "disagree": 0}, "on_each_pair's_order": {"agree": 8, "disagree": 1, "too_close_to_tell": 1}, "mean_difference": -1.49, "mean_absolute_difference_as_percent_of_the_mean_size": 39.0, "mean_absolute_difference_in_changes_between_members_as_percent_of_their_mean_size": 60.4}, "rev-vdW-DF2 against r²SCAN+rVV10": {"on_each_member's_sign": {"agree": 5, "disagree": 0}, "on_each_pair's_order": {"agree": 9, "disagree": 0, "too_close_to_tell": 1}, "mean_difference": -0.63, "mean_absolute_difference_as_percent_of_the_mean_size": 16.5, "mean_absolute_difference_in_changes_between_members_as_percent_of_their_mean_size": 18.4}}}, {"quantity": "the energy to take off CuCl₂(g), in eV", "methods_and_checks": ["r²SCAN+rVV10. Each value is one local removal from the lowest structure that a search found, with ligands from within 5 Å. What stays behind was only relaxed, so a value is an upper bound, and can jump by several eV between members with the atom that was within reach and how well its hole heals. All the methods share those structures, so their agreement doesn't make such a jump a trend in etching. None has been checked against a measurement. RPBE and rev-vdW-DF2 are single points on the r²SCAN+rVV10 structures and lattice, and of those only rev-vdW-DF2 has dispersion. The cell keeps the untreated lattice, so a modified layer can be strained. Energies have no zero-point, thermal or spin–orbit terms, and none is a barrier."], "members": [{"member": "3.9 per nm², or 1/4 for each (1×1) cell of the unreconstructed face", "note": "Bonds cut: 8 Cu–Cu and 7 Cu–Cl. It had 1 of its 2 ligands, and took 1 from other atoms.", "r²SCAN+rVV10": 5.21, "RPBE": 3.01, "rev-vdW-DF2": 4.42}, {"member": "7.9 per nm², or 1/2 for each (1×1) cell of the unreconstructed face", "note": "Bonds cut: 8 Cu–Cu and 6 Cu–Cl. It had 2 of its 2 ligands already.", "r²SCAN+rVV10": 4.66, "RPBE": 2.12, "rev-vdW-DF2": 3.89}, {"member": "11.8 per nm², or 3/4 for each (1×1) cell of the unreconstructed face", "note": "Bonds cut: 2 Cu–Cu and 2 Cu–Cl. It had 2 of its 2 ligands already.", "r²SCAN+rVV10": 1.91, "RPBE": 1.35, "rev-vdW-DF2": 1.81}, {"member": "15.8 per nm², or 1 for each (1×1) cell of the unreconstructed face", "note": "Bonds cut: 2 Cu–Cu and 4 Cu–Cl. It had 2 of its 2 ligands already.", "r²SCAN+rVV10": 2.2, "RPBE": 0.68, "rev-vdW-DF2": 1.72}], "agreement": {"margin": 0.03, "all methods": {"on_each_member's_sign": {"agree": 4, "disagree": 0}, "on_each_pair's_order": {"agree": 5, "disagree": 1}}, "RPBE against r²SCAN+rVV10": {"on_each_member's_sign": {"agree": 4, "disagree": 0}, "on_each_pair's_order": {"agree": 5, "disagree": 1}, "mean_difference": -1.71, "mean_absolute_difference_as_percent_of_the_mean_size": 48.8, "mean_absolute_difference_in_changes_between_members_as_percent_of_their_mean_size": 53.6}, "rev-vdW-DF2 against r²SCAN+rVV10": {"on_each_member's_sign": {"agree": 4, "disagree": 0}, "on_each_pair's_order": {"agree": 5, "disagree": 1}, "mean_difference": -0.535, "mean_absolute_difference_as_percent_of_the_mean_size": 15.3, "mean_absolute_difference_in_changes_between_members_as_percent_of_their_mean_size": 19.1}}}]}